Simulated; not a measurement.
{"formula": "YMgAg4Al2", "space_group": "R-3m", "property": "Bader charges", "method": {"name": "r²SCAN, with Bader's analysis of the density", "program": "our DFT code", "known_error": "In our tests on over 100 crystals, our DFT code's and VASP's mean charges of an element differed by 0.01 e in the median, and by about 0.3 e at most, in perchlorates, where our DFT code's match a calculation with all the electrons."}, "notes": ["Sites are numbered by element in the order of the structure's list, and are given only where an element's atoms differ by 0.05 e or more.", "A Bader charge is not an oxidation state: in a salt it's usually smaller, and in an alloy it also counts how the atoms share the space.", "Our own script averages the atoms' charges, and gives any maximum of the density on a bond between two like atoms of a non-metal or metalloid to those atoms.", "Electrons between the atoms, as in an electride, count as an atom's unless the density has a maximum there."], "structure": {"cell": {"a": 4.548, "c": 24.978}, "sites": [["Y", "3a", 0, 0, 0], ["Mg", "3b", 0, 0, 0.5], ["Ag", "6c", 0, 0, 0.1283], ["Ag", "6c", 0, 0, 0.3941], ["Al", "6c", 0, 0, 0.2476]], "relaxed_in": "r²SCAN", "starting_structure": "a calculated one from the Alexandria database"}, "values": {"mean_charges_e": {"Y": 1.69, "Mg": 1.59, "Ag": -1.21, "Al": 0.77}, "charges_of_unlike_sites_e": {"Ag1": -1.0, "Ag2": -1.41}, "mean_basin_volumes_Å3": {"Y": 15.9, "Mg": 5.7, "Ag": 24.7, "Al": 14.3}}, "ground_state": {"method": "r²SCAN", "program": "our DFT code", "energy_above_hull_meV_per_atom": 87, "magnetic_order": "none"}, "run_times": {"this_property": ["Our DFT code, r²SCAN single point with Bader charges (8 atoms, 722 k-points): 13 s on 4 vCPUs (AMD EPYC)."]}}